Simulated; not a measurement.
{"formula": "AgAu2Zn2", "space_group": "C2/m", "property": "Bader charges", "method": {"name": "r²SCAN, with Bader's analysis of the density", "program": "our DFT code", "known_error": "In our tests on over 100 crystals, our DFT code's and VASP's mean charges of an element differed by 0.01 e in the median, and by about 0.3 e at most, in perchlorates, where our DFT code's match a calculation with all the electrons."}, "notes": ["A Bader charge is not an oxidation state: in a salt it's usually smaller, and in an alloy it also counts how the atoms share the space.", "Our own script averages the atoms' charges, and gives any maximum of the density on a bond between two like atoms of a non-metal or metalloid to those atoms.", "Electrons between the atoms, as in an electride, count as an atom's unless the density has a maximum there.", "The values leave out spin–orbit coupling."], "structure": {"cell": {"a": 8.555, "b": 4.081, "c": 5.978, "beta": 129.85}, "sites": [["Ag", "2a", 0, 0, 0], ["Au", "4i", 0.2098, 0, 0.6374], ["Zn", "4i", 0.4167, 0, 0.2199]], "relaxed_in": "r²SCAN", "starting_structure": "a calculated one from the Alexandria database"}, "values": {"mean_charges_e": {"Ag": 0.05, "Au": -0.55, "Zn": 0.53}, "mean_basin_volumes_Å3": {"Ag": 16.3, "Au": 19.9, "Zn": 12.0}}, "ground_state": {"method": "r²SCAN", "program": "our DFT code", "energy_above_hull_meV_per_atom": 26, "magnetic_order": "none"}, "run_times": {"this_property": ["Our DFT code, r²SCAN single point with Bader charges (5 atoms, 1,080 k-points): 35 s on 4 vCPUs (AMD EPYC)."]}}